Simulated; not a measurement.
{"material": "amorphous Zr₀.₇Si₀.₃O₁.₂₂N₀.₅₂ on Ge", "family": "amorphous insulators on silicon, germanium and other cubic channels", "design": {"channel": "Ge", "host": "Zr", "guest": "Si", "share": 0.3, "nitrogen": 0.3}, "what": "one periodic stack of amorphous Zr₀.₇Si₀.₃O₁.₂₂N₀.₅₂ and Ge(001), with two interfaces", "formula": "Zr35Ge88N30O71Si15", "method": "A stack is periodic, with two abrupt interfaces on Ge(001), and has no native oxide, interlayer, hydrogen or fixed charge. The insulator has just enough extra anions to take the electrons of the faces' cut bonds. The insulator was melted and quenched between the faces by the learned potential PET-MAD, with every mass set to 25 u, under restraints that keep the channel whole, its back bonds free of anions, the anions apart and the film unpolarised. Then r²SCAN relaxed it for up to about eight steps at one k-point, with the channel's inner planes held, and lined up the two sides by the potentials at their atoms. The insulator's edges are medians over 6 cells of the glass alone, which PET-MAD quenched and r²SCAN relaxed. They are from PBE0 with 1/ε∞ of exact exchange, in one snapshot of PET-MAD's zero-point and 300 K vibrations. The channel's edges are HSE06's at r²SCAN's lattice, with the valence edge raised as spin–orbit coupling raises r²SCAN's. The code is our DFT code, but for the channel's lattice and spin–orbit shift and the glass's ε∞, which are VASP's.", "check_against_measurements": {"summary": "This method failed its check, against internal photoemission from one group on 12 channels and photoemission from seven groups on silicon. Between channels, a change in the insulator's conduction edge over the channel's valence edge was 0.68 eV off (root mean square), where 0.5 was allowed and predicting no change gives 0.70. A change of insulator was 0.69 eV off for electrons, against 0.64, and 0.87 for holes, against 0.92. Without silica, both were about twice as far off as predicting no change. Against internal photoemission, the conduction edges of insulators other than silica lay 0.5 eV too low on silicon, on average, and 0.5 eV too high on germanium. Barriers for holes were 0.7 eV too high on average, and Al₂O₃'s and HfO₂'s on silicon 0.9 to 2.3 eV too high. Nine of the alloy channels weren't compared, SiGe among them. The channel's gap, which the barrier for electrons subtracts, is unchecked, as are the density, the permittivity and the bonds.", "properties": {}}, "caveats": ["The potential feels no long-range field, and it sets where the ions near the interface end up, and so the interface's dipole. Melting eight pairs again in r²SCAN moved their mean barriers by up to 0.7 eV, and the standard errors leave that out.", "A stack has a gap if r²SCAN gives it over 0.3 eV at its one k-point. The others are averaged in, and the mean is unsound if they are the majority.", "By our own rule, a cell is partly crystallised if its cations' strongest Bragg peak is over half a perfect crystal's. Glassy ones have 0.15 to 0.4 of it, and some lie between.", "The hybrid's gaps of these glasses can miss those of real films by about 2 eV either way. Silica's is 9.9 eV against a measured 8.9 (Afanas'ev and Stesmans, 2000)."], "this_stack": {"electron_barrier_ev": 2.592, "hole_barrier_ev": 1.103, "r2scan_gap_at_one_k_point_ev": 0.273}, "mean_of_all_stacks": {"electron_barrier_ev": 2.101, "hole_barrier_ev": 1.594, "percent_with_a_gap": 50.0}, "partly_crystallised": false, "strongest_bragg_peak_of_the_cations": 0.237, "mean_atom_of_the_channel_faces": {"bonds_to_insulator_anions": 1.875, "bonds_to_insulator_cations": 0.125, "bonds_along_the_face": 0.0, "share_with_under_four_bonds": 0.125}, "largest_force_left_ev_angstrom": 0.069, "quench_ps": 13.8, "structure_from_learned_potential": {"lattice_angstrom": [[11.361, 0.0, 0.0], [0.0, 11.361, 0.0], [0.0, 0.0, 31.891]], "sites_fractional": [["Ge", 0.9947, 0.9629, 0.4472], ["Ge", 0.2955, 0.276, 0.4465], ["Ge", 0.0066, 0.4879, 0.4406], ["Ge", 0.2495, 0.7294, 0.4598], ["Ge", 0.5145, 0.0154, 0.4381], ["Ge", 0.748, 0.2116, 0.4452], ["Ge", 0.4996, 0.4891, 0.4586], ["Ge", 0.7635, 0.7841, 0.4416], ["Ge", 0.139, 0.3674, 0.4], ["Ge", 0.3782, 0.1301, 0.3969], ["Ge", 0.1376, 0.8511, 0.4037], ["Ge", 0.3812, 0.6236, 0.4076], ["Ge", 0.6363, 0.3774, 0.4087], ["Ge", 0.8906, 0.1112, 0.4004], ["Ge", 0.6297, 0.8815, 0.3945], ["Ge", 0.8777, 0.6294, 0.403], ["Ge", 0.0044, 0.248, 0.3571], ["Ge", 0.2459, 0.9977, 0.3583], ["Ge", 0.0011, 0.7496, 0.3566], ["Ge", 0.2573, 0.5034, 0.3579], ["Ge", 0.5088, 0.2588, 0.3576], ["Ge", 0.7562, 0.0056, 0.3537], ["Ge", 0.4989, 0.7465, 0.3578], ["Ge", 0.7508, 0.5018, 0.3595], ["Ge", 0.125, 0.125, 0.3117], ["Ge", 0.375, 0.375, 0.3117], ["Ge", 0.125, 0.625, 0.3117], ["Ge", 0.375, 0.875, 0.3117], ["Ge", 0.625, 0.125, 0.3117], ["Ge", 0.875, 0.375, 0.3117], ["Ge", 0.625, 0.625, 0.3117], ["Ge", 0.875, 0.875, 0.3117], ["Ge", 0.0, 0.0, 0.2672], ["Ge", 0.25, 0.25, 0.2672], ["Ge", 0.0, 0.5, 0.2672], ["Ge", 0.25, 0.75, 0.2672], ["Ge", 0.5, 0.0, 0.2672], ["Ge", 0.75, 0.25, 0.2672], ["Ge", 0.5, 0.5, 0.2672], ["Ge", 0.75, 0.75, 0.2672], ["Ge", 0.125, 0.375, 0.2226], ["Ge", 0.375, 0.125, 0.2226], ["Ge", 0.125, 0.875, 0.2226], ["Ge", 0.375, 0.625, 0.2226], ["Ge", 0.625, 0.375, 0.2226], ["Ge", 0.875, 0.125, 0.2226], ["Ge", 0.625, 0.875, 0.2226], ["Ge", 0.875, 0.625, 0.2226], ["Ge", 0.0, 0.25, 0.1781], ["Ge", 0.25, 0.0, 0.1781], ["Ge", 0.0, 0.75, 0.1781], ["Ge", 0.25, 0.5, 0.1781], ["Ge", 0.5, 0.25, 0.1781], ["Ge", 0.75, 0.0, 0.1781], ["Ge", 0.5, 0.75, 0.1781], ["Ge", 0.75, 0.5, 0.1781], ["Ge", 0.125, 0.125, 0.1336], ["Ge", 0.375, 0.375, 0.1336], ["Ge", 0.125, 0.625, 0.1336], ["Ge", 0.375, 0.875, 0.1336], ["Ge", 0.625, 0.125, 0.1336], ["Ge", 0.875, 0.375, 0.1336], ["Ge", 0.625, 0.625, 0.1336], ["Ge", 0.875, 0.875, 0.1336], ["Ge", 0.9997, 0.0059, 0.0891], ["Ge", 0.2413, 0.257, 0.0897], ["Ge", 0.9952, 0.5049, 0.0845], ["Ge", 0.2486, 0.7533, 0.0886], ["Ge", 0.4992, 0.0018, 0.086], ["Ge", 0.749, 0.2523, 0.0871], ["Ge", 0.5008, 0.4984, 0.089], ["Ge", 0.7501, 0.7515, 0.0855], ["Ge", 0.1213, 0.375, 0.0407], ["Ge", 0.3642, 0.1343, 0.0463], ["Ge", 0.138, 0.8965, 0.0453], ["Ge", 0.3806, 0.6322, 0.0471], ["Ge", 0.6188, 0.3721, 0.0416], ["Ge", 0.8794, 0.131, 0.0434], ["Ge", 0.6194, 0.8719, 0.0394], ["Ge", 0.8803, 0.6388, 0.0352], ["Ge", 0.0157, 0.2325, 0.9919], ["Ge", 0.2415, 0.0335, 0.9938], ["Ge", 0.0025, 0.8131, 0.9951], ["Ge", 0.2679, 0.4961, 0.0031], ["Ge", 0.4582, 0.2729, 0.998], ["Ge", 0.7717, 0.9894, 0.0005], ["Ge", 0.4928, 0.7435, 0.9932], ["Ge", 0.7123, 0.5269, 0.9981], ["N", 0.2177, 0.8008, 0.8032], ["N", 0.4971, 0.2208, 0.5403], ["N", 0.48, 0.4208, 0.8902], ["N", 0.4085, 0.9682, 0.8103], ["O", 0.0627, 0.1126, 0.7649], ["O", 0.7368, 0.7687, 0.8184], ["O", 0.0505, 0.4608, 0.6692], ["O", 0.9802, 0.0229, 0.8624], ["O", 0.3376, 0.1135, 0.8825], ["O", 0.0563, 0.0104, 0.4945], ["Zr", 0.5655, 0.3978, 0.8291], ["Zr", 0.0848, 0.6973, 0.8251], ["O", 0.0254, 0.2316, 0.6923], ["O", 0.3992, 0.6385, 0.9091], ["Zr", 0.2074, 0.075, 0.7236], ["O", 0.0906, 0.9343, 0.7161], ["O", 0.5675, 0.5496, 0.5045], ["O", 0.3365, 0.7531, 0.5977], ["Zr", 0.2904, 0.1733, 0.6154], ["Si", 0.0262, 0.3699, 0.7087], ["Si", 0.3363, 0.8464, 0.8291], ["N", 0.8925, 0.9155, 0.9737], ["O", 0.7104, 0.0828, 0.9616], ["O", 0.5196, 0.0678, 0.7426], ["O", 0.302, 0.3374, 0.5653], ["N", 0.3348, 0.9715, 0.9533], ["O", 0.7059, 0.3409, 0.7894], ["O", 0.421, 0.276, 0.6431], ["Zr", 0.9016, 0.7113, 0.5729], ["N", 0.6202, 0.2789, 0.7124], ["O", 0.8352, 0.6531, 0.703], ["Zr", 0.7301, 0.6914, 0.6512], ["Zr", 0.5013, 0.0282, 0.5402], ["O", 0.3209, 0.9312, 0.7345], ["O", 0.1403, 0.8385, 0.5647], ["Si", 0.689, 0.0743, 0.9109], ["O", 0.9422, 0.2962, 0.9476], ["N", 0.3762, 0.404, 0.9755], ["O", 0.6139, 0.1326, 0.4505], ["Zr", 0.7708, 0.4112, 0.6163], ["O", 0.9184, 0.0311, 0.6539], ["O", 0.1537, 0.2876, 0.6247], ["O", 0.9414, 0.3534, 0.5993], ["O", 0.9884, 0.6481, 0.5232], ["O", 0.6019, 0.0985, 0.6592], ["O", 0.1836, 0.5836, 0.9676], ["Si", 0.2059, 0.7181, 0.5808], ["Zr", 0.8338, 0.9419, 0.8202], ["N", 0.869, 0.8839, 0.7586], ["O", 0.8658, 0.883, 0.4676], ["Zr", 0.0155, 0.6433, 0.6638], ["N", 0.5942, 0.6216, 0.9783], ["N", 0.3028, 0.1118, 0.674], ["O", 0.7359, 0.204, 0.8933], ["O", 0.1875, 0.2121, 0.8275], ["Zr", 0.0256, 0.1587, 0.8255], ["O", 0.16, 0.5183, 0.8129], ["N", 0.4029, 0.4034, 0.7127], ["O", 0.3016, 0.0584, 0.561], ["O", 0.9474, 0.3181, 0.8376], ["Zr", 0.5842, 0.8889, 0.8545], ["Si", 0.386, 0.3474, 0.9242], ["O", 0.7049, 0.4883, 0.8677], ["N", 0.7192, 0.8947, 0.6356], ["O", 0.8574, 0.1082, 0.7921], ["Zr", 0.809, 0.6551, 0.8668], ["O", 0.8899, 0.9216, 0.5755], ["N", 0.0903, 0.8034, 0.9442], ["O", 0.5212, 0.8268, 0.7495], ["O", 0.9354, 0.5103, 0.8934], ["O", 0.2623, 0.3827, 0.8997], ["N", 0.5041, 0.9316, 0.5978], ["O", 0.5556, 0.6972, 0.6267], ["N", 0.9171, 0.7804, 0.6376], ["Zr", 0.5019, 0.6636, 0.7746], ["N", 0.4404, 0.2127, 0.9438], ["Zr", 0.6599, 0.1594, 0.7796], ["Si", 0.8656, 0.9163, 0.6292], ["Si", 0.3709, 0.2916, 0.5242], ["O", 0.7961, 0.2494, 0.6517], ["O", 0.6417, 0.7385, 0.4718], ["Si", 0.6201, 0.681, 0.5185], ["O", 0.9301, 0.3995, 0.4762], ["O", 0.8196, 0.179, 0.4944], ["N", 0.1012, 0.6303, 0.6048], ["Zr", 0.1852, 0.7911, 0.7367], ["Zr", 0.4746, 0.4411, 0.6535], ["N", 0.9054, 0.4103, 0.7375], ["Zr", 0.8384, 0.7058, 0.7643], ["O", 0.6422, 0.7135, 0.8879], ["Zr", 0.9271, 0.0305, 0.7318], ["N", 0.4185, 0.5007, 0.8079], ["N", 0.3932, 0.3793, 0.4778], ["O", 0.7674, 0.959, 0.8907], ["O", 0.3161, 0.1828, 0.7563], ["Zr", 0.8302, 0.3619, 0.9042], ["O", 0.3373, 0.6436, 0.7435], ["O", 0.7448, 0.6944, 0.5421], ["N", 0.7459, 0.335, 0.5539], ["N", 0.6597, 0.9989, 0.8145], ["O", 0.4549, 0.7551, 0.829], ["Zr", 0.9456, 0.888, 0.9084], ["Zr", 0.9974, 0.4383, 0.7951], ["Si", 0.6218, 0.0006, 0.6211], ["O", 0.4371, 0.9757, 0.4833], ["O", 0.9061, 0.5847, 0.8112], ["Zr", 0.4359, 0.2167, 0.7067], ["Si", 0.6205, 0.2576, 0.5693], ["Zr", 0.3565, 0.1498, 0.8225], ["O", 0.6585, 0.9656, 0.5151], ["N", 0.6599, 0.5854, 0.7628], ["Si", 0.1053, 0.5692, 0.5201], ["N", 0.9474, 0.7922, 0.8511], ["O", 0.7664, 0.1057, 0.7185], ["Si", 0.7001, 0.1838, 0.683], ["Si", 0.4517, 0.9487, 0.7583], ["O", 0.3169, 0.8636, 0.879], ["O", 0.1291, 0.3924, 0.7451], ["N", 0.6649, 0.1076, 0.5807], ["N", 0.1748, 0.6521, 0.8834], ["O", 0.2266, 0.629, 0.5389], ["Zr", 0.2987, 0.4762, 0.757], ["Zr", 0.0488, 0.6193, 0.9265], ["O", 0.6632, 0.4989, 0.6684], ["O", 0.0362, 0.6999, 0.7589], ["N", 0.5493, 0.017, 0.9024], ["N", 0.5151, 0.2325, 0.8151], ["O", 0.959, 0.1524, 0.5599], ["Zr", 0.1806, 0.4504, 0.6024], ["O", 0.7288, 0.4568, 0.9467], ["O", 0.1209, 0.0764, 0.6109], ["O", 0.8802, 0.7134, 0.922], ["Zr", 0.3114, 0.5244, 0.8659], ["O", 0.0885, 0.4397, 0.5406], ["Si", 0.4794, 0.7798, 0.5947], ["Zr", 0.9145, 0.3152, 0.535], ["Zr", 0.1324, 0.0096, 0.5533], ["O", 0.124, 0.1291, 0.9728], ["Zr", 0.7194, 0.4359, 0.7329], ["Zr", 0.99, 0.1948, 0.6286], ["Zr", 0.5744, 0.5691, 0.9153], ["Si", 0.4167, 0.0716, 0.922], ["O", 0.5159, 0.7447, 0.5455], ["O", 0.5936, 0.3556, 0.6075], ["O", 0.3319, 0.5045, 0.6261], ["N", 0.8264, 0.5846, 0.6119], ["O", 0.2722, 0.2094, 0.4968], ["O", 0.1631, 0.7029, 0.6845], ["Zr", 0.2827, 0.7756, 0.9294], ["O", 0.1308, 0.5706, 0.4681], ["Zr", 0.7945, 0.0409, 0.538]]}, "structure_after_r2scan": {"lattice_angstrom": [[11.361, 0.0, 0.0], [0.0, 11.361, 0.0], [0.0, 0.0, 31.891]], "sites_fractional": [["Ge", 0.9843, 0.9615, 0.4487], ["Ge", 0.285, 0.2737, 0.4469], ["Ge", 0.9944, 0.4844, 0.442], ["Ge", 0.2376, 0.7264, 0.4621], ["Ge", 0.5057, 0.0142, 0.4396], ["Ge", 0.7385, 0.2084, 0.4469], ["Ge", 0.488, 0.4855, 0.4596], ["Ge", 0.7545, 0.7827, 0.4434], ["Ge", 0.1312, 0.3685, 0.4007], ["Ge", 0.3718, 0.1295, 0.3972], ["Ge", 0.1322, 0.8517, 0.404], ["Ge", 0.3725, 0.6244, 0.4079], ["Ge", 0.629, 0.3767, 0.4086], ["Ge", 0.8845, 0.1125, 0.4009], ["Ge", 0.6233, 0.8812, 0.3956], ["Ge", 0.8708, 0.6284, 0.4039], ["Ge", 0.0019, 0.2462, 0.3572], ["Ge", 0.2425, 0.996, 0.3582], ["Ge", 0.9977, 0.7481, 0.3575], ["Ge", 0.2549, 0.5014, 0.3586], ["Ge", 0.505, 0.2561, 0.3582], ["Ge", 0.7526, 0.0036, 0.3548], ["Ge", 0.4957, 0.744, 0.3582], ["Ge", 0.7474, 0.4997, 0.3595], ["Ge", 0.125, 0.125, 0.3117], ["Ge", 0.375, 0.375, 0.3117], ["Ge", 0.125, 0.625, 0.3117], ["Ge", 0.375, 0.875, 0.3117], ["Ge", 0.625, 0.125, 0.3117], ["Ge", 0.875, 0.375, 0.3117], ["Ge", 0.625, 0.625, 0.3117], ["Ge", 0.875, 0.875, 0.3117], ["Ge", 0.0, 0.0, 0.2672], ["Ge", 0.25, 0.25, 0.2672], ["Ge", 0.0, 0.5, 0.2672], ["Ge", 0.25, 0.75, 0.2672], ["Ge", 0.5, 0.0, 0.2672], ["Ge", 0.75, 0.25, 0.2672], ["Ge", 0.5, 0.5, 0.2672], ["Ge", 0.75, 0.75, 0.2672], ["Ge", 0.125, 0.375, 0.2226], ["Ge", 0.375, 0.125, 0.2226], ["Ge", 0.125, 0.875, 0.2226], ["Ge", 0.375, 0.625, 0.2226], ["Ge", 0.625, 0.375, 0.2226], ["Ge", 0.875, 0.125, 0.2226], ["Ge", 0.625, 0.875, 0.2226], ["Ge", 0.875, 0.625, 0.2226], ["Ge", 0.0, 0.25, 0.1781], ["Ge", 0.25, 0.0, 0.1781], ["Ge", 0.0, 0.75, 0.1781], ["Ge", 0.25, 0.5, 0.1781], ["Ge", 0.5, 0.25, 0.1781], ["Ge", 0.75, 0.0, 0.1781], ["Ge", 0.5, 0.75, 0.1781], ["Ge", 0.75, 0.5, 0.1781], ["Ge", 0.125, 0.125, 0.1336], ["Ge", 0.375, 0.375, 0.1336], ["Ge", 0.125, 0.625, 0.1336], ["Ge", 0.375, 0.875, 0.1336], ["Ge", 0.625, 0.125, 0.1336], ["Ge", 0.875, 0.375, 0.1336], ["Ge", 0.625, 0.625, 0.1336], ["Ge", 0.875, 0.875, 0.1336], ["Ge", 0.0004, 0.0048, 0.0895], ["Ge", 0.2452, 0.2515, 0.0903], ["Ge", 0.9985, 0.501, 0.0855], ["Ge", 0.2465, 0.7546, 0.0895], ["Ge", 0.4984, 0.0018, 0.0881], ["Ge", 0.7494, 0.2513, 0.0881], ["Ge", 0.5016, 0.4969, 0.0882], ["Ge", 0.7555, 0.745, 0.0869], ["Ge", 0.1208, 0.3655, 0.0423], ["Ge", 0.3658, 0.1276, 0.0462], ["Ge", 0.1348, 0.8917, 0.0454], ["Ge", 0.3621, 0.6216, 0.0462], ["Ge", 0.6204, 0.3669, 0.0412], ["Ge", 0.8796, 0.1304, 0.0441], ["Ge", 0.6326, 0.8817, 0.0444], ["Ge", 0.8857, 0.6328, 0.0355], ["Ge", 0.0157, 0.2265, 0.9921], ["Ge", 0.242, 0.0238, 0.9952], ["Ge", 0.9988, 0.8039, 0.9972], ["Ge", 0.2612, 0.4778, 0.0013], ["Ge", 0.4607, 0.2645, 0.9986], ["Ge", 0.7784, 0.9881, 0.0012], ["Ge", 0.5255, 0.7202, 0.0126], ["Ge", 0.7247, 0.5151, 0.9987], ["N", 0.2066, 0.7859, 0.8032], ["N", 0.4856, 0.2128, 0.5406], ["N", 0.4738, 0.4162, 0.8912], ["N", 0.4043, 0.9522, 0.812], ["O", 0.0557, 0.1069, 0.765], ["O", 0.7292, 0.7626, 0.8207], ["O", 0.0407, 0.4537, 0.6715], ["O", 0.9773, 0.0103, 0.8634], ["O", 0.3393, 0.1034, 0.8841], ["O", 0.0434, 0.0086, 0.4961], ["Zr", 0.5621, 0.3973, 0.8254], ["Zr", 0.0759, 0.6819, 0.8254], ["O", 0.0011, 0.2268, 0.6925], ["O", 0.3922, 0.6342, 0.9185], ["Zr", 0.2008, 0.0567, 0.7266], ["O", 0.0804, 0.9221, 0.7183], ["O", 0.5536, 0.5457, 0.5057], ["O", 0.3245, 0.7452, 0.5984], ["Zr", 0.2771, 0.1593, 0.6182], ["Si", 0.0049, 0.3637, 0.7098], ["Si", 0.323, 0.8345, 0.8295], ["N", 0.8927, 0.9072, 0.9754], ["O", 0.7018, 0.0705, 0.9634], ["O", 0.5108, 0.0501, 0.7436], ["O", 0.291, 0.3318, 0.565], ["N", 0.335, 0.9566, 0.9554], ["O", 0.7077, 0.3222, 0.7909], ["O", 0.4084, 0.2605, 0.6446], ["Zr", 0.8847, 0.7013, 0.5747], ["N", 0.6083, 0.2675, 0.7145], ["O", 0.7717, 0.6541, 0.712], ["Zr", 0.7114, 0.689, 0.6533], ["Zr", 0.4903, 0.0206, 0.5413], ["O", 0.3135, 0.9128, 0.7362], ["O", 0.1312, 0.8299, 0.5645], ["Si", 0.6848, 0.0586, 0.9122], ["O", 0.9394, 0.2864, 0.9483], ["N", 0.3802, 0.3957, 0.9758], ["O", 0.6049, 0.1311, 0.4517], ["Zr", 0.7546, 0.4037, 0.618], ["O", 0.9068, 0.0218, 0.6551], ["O", 0.1416, 0.2774, 0.6258], ["O", 0.9276, 0.3477, 0.6006], ["O", 0.9744, 0.6412, 0.5246], ["O", 0.5893, 0.0901, 0.6608], ["O", 0.1607, 0.5527, 0.9685], ["Si", 0.1961, 0.7097, 0.5805], ["Zr", 0.8267, 0.9376, 0.8225], ["N", 0.8651, 0.8809, 0.7616], ["O", 0.8564, 0.8816, 0.4692], ["Zr", 0.0118, 0.6319, 0.6608], ["N", 0.6012, 0.6125, 0.9834], ["N", 0.289, 0.097, 0.6759], ["O", 0.7325, 0.1885, 0.8955], ["O", 0.1833, 0.1964, 0.8298], ["Zr", 0.021, 0.1473, 0.8267], ["O", 0.1316, 0.5043, 0.8146], ["N", 0.3863, 0.3865, 0.7144], ["O", 0.2907, 0.0499, 0.5622], ["O", 0.9361, 0.3035, 0.8421], ["Zr", 0.5732, 0.8753, 0.8525], ["Si", 0.3849, 0.3338, 0.9243], ["O", 0.7006, 0.4699, 0.8695], ["N", 0.7056, 0.8879, 0.6371], ["O", 0.852, 0.0998, 0.7939], ["Zr", 0.7993, 0.6429, 0.8683], ["O", 0.8754, 0.9099, 0.5771], ["N", 0.0845, 0.7878, 0.947], ["O", 0.511, 0.8053, 0.7541], ["O", 0.9291, 0.5006, 0.8926], ["O", 0.2582, 0.3655, 0.9019], ["N", 0.4903, 0.9262, 0.5991], ["O", 0.5414, 0.6944, 0.6277], ["N", 0.9004, 0.7695, 0.6411], ["Zr", 0.4676, 0.6414, 0.7778], ["N", 0.4403, 0.2005, 0.9452], ["Zr", 0.6528, 0.1499, 0.7803], ["Si", 0.8525, 0.9066, 0.6309], ["Si", 0.3606, 0.2844, 0.5244], ["O", 0.7808, 0.2406, 0.6523], ["O", 0.633, 0.7339, 0.4731], ["Si", 0.6067, 0.6768, 0.5194], ["O", 0.9175, 0.394, 0.4766], ["O", 0.8096, 0.1728, 0.4955], ["N", 0.0926, 0.6205, 0.6042], ["Zr", 0.1748, 0.7764, 0.7365], ["Zr", 0.4588, 0.4273, 0.655], ["N", 0.8854, 0.4104, 0.7377], ["Zr", 0.834, 0.7083, 0.7666], ["O", 0.6312, 0.6937, 0.8894], ["Zr", 0.9194, 0.0258, 0.7325], ["N", 0.3866, 0.4839, 0.8114], ["N", 0.3838, 0.3743, 0.4782], ["O", 0.7681, 0.9469, 0.8936], ["O", 0.3084, 0.1674, 0.7582], ["Zr", 0.8272, 0.3465, 0.9015], ["O", 0.3111, 0.6206, 0.7443], ["O", 0.7292, 0.6848, 0.5444], ["N", 0.7325, 0.3269, 0.5555], ["N", 0.6532, 0.9921, 0.8173], ["O", 0.435, 0.7366, 0.8332], ["Zr", 0.94, 0.875, 0.9091], ["Zr", 0.9732, 0.4269, 0.7968], ["Si", 0.6088, 0.9937, 0.6223], ["O", 0.4259, 0.9718, 0.4837], ["O", 0.8863, 0.5747, 0.8118], ["Zr", 0.4254, 0.2027, 0.7083], ["Si", 0.6073, 0.2495, 0.5702], ["Zr", 0.3543, 0.1392, 0.8235], ["O", 0.6474, 0.9601, 0.5153], ["N", 0.6076, 0.5332, 0.7754], ["Si", 0.0915, 0.5628, 0.5212], ["N", 0.9406, 0.7769, 0.853], ["O", 0.7561, 0.0964, 0.7198], ["Si", 0.6884, 0.1744, 0.6845], ["Si", 0.445, 0.9309, 0.7595], ["O", 0.2924, 0.8628, 0.8781], ["O", 0.1054, 0.3756, 0.7477], ["N", 0.6514, 0.0993, 0.5817], ["N", 0.1695, 0.6427, 0.8847], ["O", 0.2152, 0.6209, 0.5388], ["Zr", 0.2761, 0.4517, 0.7583], ["Zr", 0.0382, 0.6065, 0.9267], ["O", 0.642, 0.4876, 0.6698], ["O", 0.0225, 0.6894, 0.7592], ["N", 0.5469, 0.9986, 0.9036], ["N", 0.507, 0.2288, 0.8134], ["O", 0.9385, 0.1458, 0.5619], ["Zr", 0.1715, 0.4369, 0.6018], ["O", 0.7273, 0.4485, 0.9474], ["O", 0.1061, 0.0676, 0.611], ["O", 0.8708, 0.7009, 0.9241], ["Zr", 0.3042, 0.511, 0.8694], ["O", 0.0754, 0.4326, 0.5409], ["Si", 0.4662, 0.7755, 0.5954], ["Zr", 0.9005, 0.3097, 0.5365], ["Zr", 0.123, 0.0009, 0.5544], ["O", 0.1257, 0.1222, 0.9757], ["Zr", 0.6978, 0.4263, 0.7343], ["Zr", 0.9749, 0.1873, 0.6294], ["Zr", 0.5692, 0.5533, 0.919], ["Si", 0.417, 0.0577, 0.9232], ["O", 0.503, 0.7424, 0.5459], ["O", 0.5781, 0.3464, 0.6082], ["O", 0.3177, 0.4939, 0.6276], ["N", 0.8149, 0.5762, 0.6155], ["O", 0.2629, 0.2031, 0.4966], ["O", 0.154, 0.6958, 0.6831], ["Zr", 0.2675, 0.7661, 0.9262], ["O", 0.1176, 0.5658, 0.4693], ["Zr", 0.7831, 0.0338, 0.5395]]}, "definitions": "The barrier for holes is the channel's valence edge less the insulator's, and that for electrons is the insulator's conduction edge less the channel's. By our own rule, the glass's valence edge passes over one filled level for every 20 anions, which in oxides usually puts it 0.2 to 0.7 eV under the highest, and with nitrogen can put it further. Its conduction edge passes over up to as many empty levels that are spread over fewer than ten atoms.", "run_times": ["r²SCAN and HSE06 on the channel's crystal in our DFT code (8 atoms): 44 s on 16 vCPUs (Intel Xeon).", "melt, quench and vibrations of the glass with PET-MAD, 6 runs (107 atoms): 1,400 to 2,606 s each on 4 vCPUs (AMD EPYC, Intel Xeon).", "r²SCAN relaxation of the glass in our DFT code, 6 runs (107 atoms): 253 to 746 s each on 16 vCPUs (AMD EPYC, Intel Xeon).", "levels of the glass in our DFT code, once with HSE06 and twice with dielectric-dependent PBE0, 6 runs (107 atoms): 296 to 709 s each on 16 vCPUs (Intel Xeon).", "melt and quench of the insulator on the channel with PET-MAD, 10 runs (239 atoms): 594 to 1,401 s each on 16 vCPUs (AMD EPYC, Intel Xeon).", "r²SCAN relaxation of the stack in our DFT code, 10 runs (239 atoms): 313 to 1,068 s each on 16 vCPUs (AMD EPYC, Intel Xeon)."]}